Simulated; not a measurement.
{"material": "amorphous SiO₂/largely crystalline HfO₂ with an oxide layer of 75% Nd and 25% Dy", "family": "dipole layers between amorphous silica and largely crystalline hafnia", "design": {"dopant": "Dy", "codopant": "Nd", "share": 75}, "added_cations_1e14_per_cm2": {"Dy": 1.81, "Nd": 5.44}, "method": "Learned potentials made this structure. NEP89 quenched the two films, and PET-MAD relaxed them, and then, with every mass set to 25 u, melted the middle of the stack at 5000 K, held it at 3200 K for 4.5 ps, cooled it to 1400 K in 9 ps and then to 100 K, and relaxed it. r²SCAN in our DFT code at 500 eV (PAW, Γ point, dipole correction) then relaxed it for up to 12 steps, towards 0.12 eV/Å. Atoms tagged 0 stayed where the potentials put them, and those tagged 2 moved as one body. The undoped stacks' and crystalline oxides' values were calculated beforehand in our DFT code, with the same PAW files. A threshold shift is the vacuum step of a blank, which is the same stack with a layer of HfO₂, less this stack's. The learned potential is poor for open 4f shells, so it melted Y in place of Dy, and only the DFT relaxation tells the two apart. There Dy is trivalent, with its 4f electrons held in the core, so their levels are left out of the gap. The learned potential is poor for open 4f shells, so it melted La in place of Nd, and only the DFT relaxation tells the two apart. There Nd is trivalent, with its 4f electrons held in the core, so their levels are left out of the gap.", "check_against_measurements": "This method missed its check: for six elements, differences between mean shifts were 0.32 V off, where 0.25 was allowed and predicting no change gives 0.44. That supports a large change's direction, and not its size. The other quantities are unchecked. Measured with Dy alone, in other stacks: about −0.25 V from a 1 nm cap, of which an unknown share reached the interface (Van Elshocht et al., Journal of Vacuum Science and Technology B 27, 209, 2009). No measured shift was compared for Nd.", "limits": "There is no silicon channel, gate metal or fixed charge, and the layer was put at the interface by hand. The potentials have no explicit long-range electrostatics. PET-MAD's energies favour large dipoles more than r²SCAN's do, so it probably exaggerates differences between layers. The slab's free faces can set its gap. The melt's height is fixed by an assumed volume for each oxide, which the added thickness mostly repeats.", "note": "This is one small glass. Its step scatters from glass to glass by 0.6 to 1.2 V, depending on the layer, so only the mean of many is a prediction. A state's shares are as our DFT code divides it among the atoms, and another division would give other shares.", "caution": "Some of these results are doubtful; see the notes after them.", "zero_of_the_shifts": "The blank only adds HfO₂ to HfO₂, which should shift nothing, yet its vacuum step lies 0.26 ± 0.05 V from that of the stack with no layer, for an unknown cause. So the zero of these shifts is unsure by about that much, and those from the blank were mostly more negative than the measured ones.", "threshold_shift_of_all_cells_V": {"mean": -0.584, "standard_error": 0.072, "cells": 128, "mean_from_the_stack_with_no_layer": -0.319}, "r2SCAN": {"vacuum_step_hafnia_less_silica_eV": -1.165, "slab_gap_eV": 3.891, "highest_filled_state_shares": {"O": 0.95, "Si": 0.01, "Hf": 0.03, "Nd": 0.01, "Dy": 0.01}, "lowest_empty_state_shares": {"O": 0.44, "Si": 0.01, "Hf": 0.11, "Nd": 0.22, "Dy": 0.21}, "threshold_shift_V": -0.406, "largest_force_left_eV_per_angstrom": 0.431, "dopants": {"Dy": {"effective_coordination_number": 5.64, "oxygen_bond_angstrom": 2.278, "share_of_its_oxygens_on_Si": 0.36, "share_of_its_oxygens_on_Hf": 0.55}, "Nd": {"effective_coordination_number": 5.16, "oxygen_bond_angstrom": 2.382, "share_of_its_oxygens_on_Si": 0.5, "share_of_its_oxygens_on_Hf": 0.42}}, "Si_O_Si_bridges": 42, "oxygens_on_one_Si": 12, "O_O_bonds": 0}, "structure_from_the_learned_potentials": {"cell_angstrom": [10.5, 10.5, 29.0], "elements": "O Si Si O O Si Si O O Si O O O O O O Si Si O O O O O Si O O O O O Si O O Si Si Si O O O O O Si O Si O O Si O Si O O O O O O Si Si Si O Si O Si O O O O O Si Si Si O O O O O O O Hf O O Hf Hf O Hf O Hf O O Hf O O O Hf O O Hf O Hf O O Hf O O O O Hf O O O Hf Hf O O O Hf O Hf O Hf O O O Hf O Hf O Hf O O O Hf O O Hf O O Hf O Hf O O O Hf O O Nd O O Nd O Nd O O Dy O O O O O O Nd O Nd Dy Nd", "tags": "01110110100100100000110011110000010110001101001101000110001101001101100012212112121121211212222111121122221221122221211121122112121112212211212211111111111111111111", "positions_angstrom": [[3.617, 1.126, 7.196], [9.689, 1.019, 11.85], [7.01, 0.409, 10.995], [7.46, 0.808, 9.503], [2.63, 7.328, 5.37], [3.57, 5.57, 15.548], [3.896, 1.192, 11.038], [6.095, 4.151, 5.607], [0.57, 4.498, 14.199], [1.507, 3.139, 5.992], [9.418, 0.23, 5.824], [10.009, 9.963, 12.351], [2.141, 4.634, 5.754], [0.182, 6.115, 5.816], [5.856, 3.166, 10.099], [10.441, 2.784, 5.66], [6.279, 2.517, 5.797], [1.749, 6.162, 6.146], [7.219, 9.412, 6.675], [8.988, 1.961, 7.746], [3.1, 1.448, 9.65], [8.03, 1.14, 12.044], [2.459, 2.173, 5.096], [8.832, 9.543, 6.776], [4.971, 6.48, 15.444], [4.217, 8.422, 13.393], [0.388, 5.829, 10.778], [8.644, 6.365, 16.251], [9.32, 8.074, 6.38], [2.61, 7.685, 8.465], [4.846, 8.746, 6.137], [6.202, 2.205, 7.396], [6.778, 5.261, 6.597], [7.691, 7.812, 11.31], [9.443, 6.507, 6.752], [9.94, 1.118, 10.22], [5.419, 0.671, 11.054], [1.699, 2.822, 7.587], [9.465, 6.393, 8.383], [7.808, 2.2, 5.345], [0.556, 9.302, 13.404], [6.312, 6.975, 10.726], [3.26, 8.761, 5.913], [1.796, 8.543, 12.54], [5.09, 1.649, 5.08], [9.194, 1.832, 6.122], [4.251, 5.156, 11.277], [3.359, 8.992, 12.172], [9.324, 9.931, 8.275], [3.598, 4.5, 16.733], [3.969, 6.852, 8.779], [2.619, 8.9, 7.391], [6.53, 4.688, 8.097], [4.04, 8.406, 10.776], [5.034, 3.748, 11.424], [3.077, 2.262, 8.223], [6.088, 8.315, 7.043], [6.265, 6.781, 6.552], [10.375, 6.936, 9.728], [0.098, 2.066, 12.614], [3.602, 1.123, 5.566], [3.855, 2.604, 11.841], [8.343, 5.433, 6.252], [1.749, 6.509, 7.753], [7.171, 9.332, 11.267], [10.435, 8.042, 14.253], [5.746, 3.326, 8.474], [8.98, 0.868, 8.947], [5.089, 7.57, 9.788], [5.972, 8.356, 8.675], [3.092, 10.142, 5.063], [4.138, 3.494, 8.324], [6.085, 9.74, 15.517], [0.326, 7.95, 21.914], [0.375, 9.701, 23.868], [1.623, 0.949, 18.166], [1.741, 9.699, 22.394], [7.68, 7.321, 12.862], [6.934, 0.893, 18.245], [6.99, 2.692, 22.412], [0.392, 7.985, 19.877], [5.578, 0.947, 21.924], [7.985, 2.787, 18.577], [4.279, 9.682, 20.118], [9.581, 4.444, 23.504], [9.574, 7.331, 18.572], [8.434, 9.697, 23.934], [0.384, 4.254, 19.713], [9.533, 0.989, 18.034], [8.101, 4.442, 22.125], [9.504, 9.352, 16.62], [6.99, 6.194, 22.412], [3.176, 9.697, 23.928], [8.435, 6.197, 23.934], [1.74, 2.698, 22.391], [9.219, 4.593, 18.466], [5.432, 7.98, 19.626], [2.416, 6.753, 15.691], [2.125, 9.531, 16.492], [6.993, 9.694, 22.407], [1.57, 9.792, 20.26], [7.031, 8.078, 18.072], [5.62, 2.693, 23.884], [5.574, 4.442, 21.926], [1.74, 6.199, 22.393], [2.856, 7.95, 22.11], [3.368, 4.938, 14.044], [8.104, 7.944, 22.12], [9.58, 7.946, 23.504], [5.34, 4.607, 19.807], [6.94, 6.312, 20.16], [5.575, 7.938, 21.925], [8.434, 2.692, 23.937], [9.582, 0.946, 23.503], [5.62, 6.191, 23.884], [0.531, 0.348, 16.465], [0.324, 4.448, 21.912], [5.478, 0.847, 19.757], [1.519, 2.644, 20.291], [9.574, 9.699, 19.902], [0.377, 2.699, 23.869], [2.926, 2.793, 17.614], [6.637, 2.641, 20.213], [4.323, 4.447, 23.506], [5.619, 9.695, 23.875], [2.902, 9.727, 18.568], [1.11, 6.1, 20.27], [2.858, 0.947, 22.108], [9.478, 2.644, 19.992], [4.323, 7.946, 23.506], [4.371, 6.29, 19.714], [6.823, 9.733, 20.157], [0.245, 1.028, 19.784], [2.854, 4.451, 22.11], [0.376, 6.197, 23.87], [8.251, 9.755, 18.464], [0.329, 0.952, 21.912], [4.324, 0.946, 23.504], [1.658, 8.053, 18.398], [1.213, 3.903, 17.913], [8.107, 0.945, 22.117], [7.913, 6.202, 18.228], [3.177, 2.698, 23.92], [3.177, 6.2, 23.925], [5.811, 1.422, 16.083], [4.271, 0.838, 18.086], [6.666, 4.486, 18.273], [7.955, 8.235, 15.025], [0.668, 2.178, 15.814], [5.473, 6.05, 13.067], [9.087, 7.673, 10.523], [6.031, 3.896, 12.676], [4.113, 8.534, 15.721], [1.274, 7.938, 9.529], [1.002, 10.487, 14.402], [4.146, 3.154, 19.18], [4.365, 8.458, 17.904], [7.893, 2.752, 16.533], [3.566, 1.997, 15.806], [1.963, 2.462, 13.901], [3.124, 0.106, 11.975], [1.381, 5.968, 12.791], [0.586, 7.586, 16.572], [9.82, 4.014, 16.034]]}, "structure_after_r2SCAN": {"cell_angstrom": [10.5, 10.5, 29.0], "elements": "O Si Si O O Si Si O O Si O O O O O O Si Si O O O O O Si O O O O O Si O O Si Si Si O O O O O Si O Si O O Si O Si O O O O O O Si Si Si O Si O Si O O O O O Si Si Si O O O O O O O Hf O O Hf Hf O Hf O Hf O O Hf O O O Hf O O Hf O Hf O O Hf O O O O Hf O O O Hf Hf O O O Hf O Hf O Hf O O O Hf O Hf O Hf O O O Hf O O Hf O O Hf O Hf O O O Hf O O Nd O O Nd O Nd O O Dy O O O O O O Nd O Nd Dy Nd", "tags": "01110110100100100000110011110000010110001101001101000110001101001101100012212112121121211212222111121122221221122221211121122112121112212211212211111111111111111111", "positions_angstrom": [[3.617, 1.126, 7.196], [9.799, 1.037, 11.792], [7.083, 0.445, 11.002], [7.482, 0.84, 9.499], [2.63, 7.328, 5.37], [3.91, 5.801, 15.554], [3.968, 1.22, 11.028], [6.095, 4.151, 5.607], [0.956, 4.606, 13.844], [1.507, 3.139, 5.992], [9.418, 0.23, 5.824], [10.023, 9.936, 12.213], [2.141, 4.634, 5.754], [0.182, 6.115, 5.816], [5.821, 3.227, 10.1], [10.441, 2.784, 5.66], [6.279, 2.517, 5.797], [1.749, 6.162, 6.146], [7.219, 9.412, 6.675], [8.988, 1.961, 7.746], [3.15, 1.451, 9.654], [8.134, 1.178, 12.016], [2.459, 2.173, 5.096], [8.832, 9.543, 6.776], [5.322, 6.681, 15.299], [4.244, 8.266, 13.106], [0.478, 5.819, 10.696], [9.002, 6.474, 15.836], [9.32, 8.074, 6.38], [2.61, 7.685, 8.465], [4.846, 8.746, 6.137], [6.202, 2.205, 7.396], [6.778, 5.261, 6.597], [7.697, 7.832, 11.278], [9.443, 6.507, 6.752], [10.0, 1.147, 10.161], [5.501, 0.747, 11.113], [1.699, 2.822, 7.587], [9.465, 6.393, 8.383], [7.808, 2.2, 5.345], [0.617, 9.196, 13.147], [6.259, 7.013, 10.747], [3.26, 8.761, 5.913], [1.835, 8.489, 12.225], [5.09, 1.649, 5.08], [9.194, 1.832, 6.122], [4.123, 5.199, 11.367], [3.379, 9.017, 11.994], [9.324, 9.931, 8.275], [4.101, 4.851, 16.847], [3.969, 6.852, 8.779], [2.619, 8.9, 7.391], [6.53, 4.688, 8.097], [4.019, 8.584, 10.549], [5.018, 3.822, 11.42], [3.077, 2.262, 8.223], [6.088, 8.315, 7.043], [6.265, 6.781, 6.552], [10.394, 6.931, 9.705], [0.275, 2.012, 12.538], [3.602, 1.123, 5.566], [3.884, 2.641, 11.827], [8.343, 5.433, 6.252], [1.749, 6.509, 7.753], [7.207, 9.361, 11.239], [10.515, 7.93, 13.956], [5.746, 3.326, 8.474], [8.999, 0.873, 8.937], [5.078, 7.602, 9.757], [5.972, 8.356, 8.675], [3.092, 10.142, 5.063], [4.138, 3.494, 8.324], [6.345, 9.985, 15.098], [0.816, 8.245, 21.4], [0.865, 9.996, 23.355], [1.93, 1.243, 17.766], [2.231, 9.994, 21.88], [7.682, 7.351, 12.825], [7.182, 1.157, 17.801], [7.48, 2.988, 21.898], [0.813, 8.266, 19.338], [6.068, 1.243, 21.41], [8.391, 2.975, 18.114], [4.74, 10.052, 19.634], [10.071, 4.739, 22.99], [9.995, 7.317, 18.204], [8.923, 9.992, 23.42], [0.779, 4.548, 19.176], [9.773, 1.238, 17.666], [8.591, 4.738, 21.612], [9.772, 9.497, 16.225], [7.479, 6.489, 21.898], [3.666, 9.993, 23.414], [8.925, 6.492, 23.42], [2.23, 2.994, 21.877], [9.579, 4.73, 17.888], [5.841, 8.293, 19.186], [2.729, 6.952, 15.62], [2.986, 10.247, 15.985], [7.483, 9.99, 21.894], [2.033, 10.04, 19.786], [7.44, 8.3, 17.534], [6.109, 2.988, 23.371], [6.064, 4.737, 21.412], [2.229, 6.495, 21.88], [3.346, 8.245, 21.596], [3.688, 5.062, 14.102], [8.594, 8.24, 21.607], [10.07, 8.241, 22.99], [5.739, 4.9, 19.333], [7.359, 6.549, 19.686], [6.065, 8.234, 21.411], [8.924, 2.988, 23.424], [10.072, 1.241, 22.989], [6.11, 6.486, 23.371], [0.942, 0.364, 16.095], [0.814, 4.743, 21.399], [5.767, 1.312, 19.309], [1.975, 2.978, 19.725], [9.996, 9.906, 19.397], [0.867, 2.994, 23.356], [3.299, 3.041, 17.395], [7.159, 2.932, 19.762], [4.813, 4.742, 22.992], [6.109, 9.99, 23.361], [3.328, 10.08, 18.075], [1.646, 6.407, 19.691], [3.348, 1.242, 21.594], [9.927, 2.939, 19.539], [4.813, 8.241, 22.992], [4.796, 6.589, 19.363], [7.289, 9.946, 19.705], [0.609, 1.284, 19.325], [3.344, 4.746, 21.596], [0.866, 6.492, 23.357], [8.55, 10.045, 18.057], [0.819, 1.248, 21.398], [4.814, 1.241, 22.991], [1.635, 8.814, 17.573], [1.536, 4.142, 17.355], [8.596, 1.24, 21.604], [8.267, 6.365, 17.783], [3.667, 2.993, 23.407], [3.667, 6.495, 23.412], [6.064, 1.664, 15.703], [4.591, 1.199, 17.623], [7.027, 4.706, 17.802], [8.128, 8.433, 14.857], [0.737, 2.147, 15.402], [5.638, 6.09, 13.064], [9.086, 7.641, 10.501], [6.094, 3.952, 12.59], [4.442, 8.788, 15.372], [1.272, 7.964, 9.497], [1.221, 10.259, 14.168], [4.66, 3.202, 19.032], [4.666, 8.647, 17.546], [8.092, 2.917, 16.043], [3.79, 2.503, 15.53], [2.204, 2.656, 13.746], [3.21, 0.141, 11.985], [1.93, 5.97, 12.407], [0.616, 7.478, 16.106], [10.024, 4.067, 15.523]]}, "notes_on_the_results": {"known_limit": "Where our DFT code holds a lanthanide's 4f shell in the core, it uses pslibrary's PAW files with an added f projector. That projector was set by agreement with VASP, so a repeat in VASP isn't wholly independent. "}, "run_times": ["melt and quench of 2 cells with the learned potential PET-MAD, 64 runs (164 atoms): 2,217 to 6,336 s each on 4 vCPUs (AMD EPYC, Intel Xeon).", "r²SCAN relaxation in our DFT code, 128 runs (164 atoms): 153 to 1,060 s each on 16 vCPUs (AMD EPYC, Intel Xeon).", "HSE06 single point in our DFT code, 4 runs (164 atoms): 430 to 1,171 s each on 16 vCPUs (AMD EPYC, Intel Xeon)."]}